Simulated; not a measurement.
{"formula": "Ag2Al5", "space_group": "R-3m", "property": "electric field gradients and quadrupole couplings", "method": {"name": "r²SCAN", "program": "dft", "known_error": "In our tests on 74 crystals, 83 quadrupole couplings of various elements lay typically 10% from the measured ones, and within 25% four times in five, though small ones can be far off."}, "notes": ["The gradients are for atoms at rest. Vzz is the tensor's principal value of largest size. A coupling is the size of eQVzz/h, for the isotope's tabulated quadrupole moment Q (Stone, IAEA, INDC(NDS)-0833, 2021). A site's number counts its element's sites in the structure's order."], "caution": "Some of these results are doubtful; see the notes after them.", "structure": {"cell": {"a": 2.901, "c": 46.973}, "sites": [["Ag", "6c", 0, 0, 0.4286], ["Al", "3a", 0, 0, 0], ["Al", "6c", 0, 0, 0.1428], ["Al", "6c", 0, 0, 0.2858]], "relaxed_in": "r²SCAN", "starting_structure": "a calculated one from the Alexandria database"}, "values": {"sites": {"Ag": {"Vzz_1e21_V_per_m2": null}, "Al1": {"Vzz_1e21_V_per_m2": -0.81, "asymmetry": 0.0, "Vzz_axis": "along c", "isotope": "27Al", "quadrupole_coupling_size_MHz": 2.86, "highest_NQR_line_MHz": 0.859}, "Al2": {"Vzz_1e21_V_per_m2": -0.62, "asymmetry": 0.0, "Vzz_axis": "along c", "isotope": "27Al", "quadrupole_coupling_size_MHz": 2.18, "highest_NQR_line_MHz": 0.655}, "Al3": {"Vzz_1e21_V_per_m2": -0.62, "asymmetry": 0.0, "Vzz_axis": "along c", "isotope": "27Al", "quadrupole_coupling_size_MHz": 2.19, "highest_NQR_line_MHz": 0.657}}}, "ground_state": {"method": "r²SCAN", "program": "dft", "energy_above_hull_meV_per_atom": 13, "magnetic_order": "none"}, "notes_on_the_results": {"notes": ["In 10²¹ V/m², Vzz comes out as −0.26 (asymmetry 0.00) at Ag. That isn't given as a value, since it changes much with the k-points.", "By Löwdin's projections, Al1's p orbital along the axis of Vzz holds 0.70 electrons, and the two across it 0.67 each on average; Al2's p orbital along the axis of Vzz holds 0.83 electrons, and the two across it 0.71 each on average; Al3's p orbital along the axis of Vzz holds 0.84 electrons, and the two across it 0.71 each on average. These counts move charge from anions to cations, so they compare only between sites with like neighbours, and to about 0.03 electron. In our tests an imbalance of under 0.2 electron followed the gradient poorly."]}, "run_times": {"this_property": ["r²SCAN single point with electric field gradients (7 atoms, 4,096 k-points): 6 s on 16 vCPUs (AMD EPYC).", "r²SCAN single point with electric field gradients (7 atoms, 1,936 k-points): 11 s on 4 vCPUs (AMD EPYC).", "r²SCAN single point (7 atoms, 968 k-points): 8 s on 4 vCPUs (AMD EPYC).", "Together these used 2.9 vCPU-minutes."]}}